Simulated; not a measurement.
{"formula": "ScMgCd2", "space_group": "Fm-3m", "property": "optical response and colour of a metal", "method": {"name": "r²SCAN", "program": "dft", "known_error": "In our tests on 21 metals, its reflectance near 633 nm missed the measured one by 4 percentage points in the median, but by 19 to 28 in copper, TiN and AuAl₂, and in an earlier test by 38 in VN."}, "notes": ["The spectrum is that of independent particles, without local fields or spin–orbit coupling. The free electrons' damping isn't calculated, but taken as 0.1 eV. The transitions between bands are smeared by 0.1 eV, and their lifetimes, which would smooth peaks and dips, are left out.", "A reflectance is a flat surface's at normal incidence, and the colour is that of its mirror reflection in daylight. They and ε are means over polarisations. The film is free-standing and has that mean ε, and the sunlight is AM1.5G. The sphere is far smaller than the wavelength, and a value for a range is a mean over photon energy. The dip is the lowest clear local minimum from 390 to 750 nm, and its place is only rough.", "The lowest plasmon is taken as the first energy at which ε₁ rises through zero with an ε₂ under 2, or under 5 if that zero is sharp. The strongest peak of energy loss can lie far higher. Over 8 eV ε₁ often grazes zero, so the plasmon can be many eV wide, and another zero could have counted. Its energy hasn't been tested against measurement."], "values": {"unscreened_plasma_energy_of_free_electrons_eV": 5.23, "lowest_plasmon_eV": 9.79, "interband_onset_eV": null, "reflectance_percent": {"450 nm": 50, "550 nm": 39, "633 nm": 47, "650 nm": 48}, "permittivity_at_633_nm": {"ε1": -0.75, "ε2": 12}, "dip_in_reflectance": {"wavelength_nm": 530, "reflectance_percent": 38}, "interband_ε2": {"0.5 eV": 13, "0.75 eV": 20, "1 eV": 37, "1.25 eV": 28, "1.5 eV": 16, "2 eV": 12, "3 eV": 20, "5 eV": 7.3}, "plasmonic_quality_−ε1/ε2_at_633_nm": 0.06, "colour_CIELAB": {"L*": 71, "a*": 8, "b*": -8, "C*": 12}, "sunlight_absorbed_by_an_opaque_piece_percent": 43, "daylight_through_a_10_nm_film_percent": 36, "absorption_of_a_small_sphere_in_water_um2_per_um3": {"400 to 700 nm": 15, "700 to 1350 nm": 6.7}, "mean_interband_ε2_from_800_to_2500_nm": 24}, "structure": {"cell": {"a": 6.941}, "sites": [["Sc", "4a", 0, 0, 0], ["Mg", "4b", 0.5, 0.5, 0.5], ["Cd", "8c", 0.25, 0.25, 0.25]], "relaxed_in": "r²SCAN", "starting_structure": "a calculated one from the Open Quantum Materials Database"}, "ground_state": {"method": "r²SCAN", "program": "dft", "energy_above_hull_meV_per_atom": 0, "magnetic_order": "none"}, "notes_on_the_results": {"notes": ["The mean ε₁ first rises through zero at 2.03 eV, but with an ε₂ of 12 that is too damped to count as a plasmon. The lowest zero that is sharp, or has little loss, is the plasmon at 9.79 eV.", "Up to 8 eV, the mean ε₂ of the transitions between bands has local peaks of 37 at 1.0 eV and 20 at 3.0 eV. It is already over 1 at 0.3 eV, the lowest energy that is looked at, so no onset is given. A clear window, in which it stays under 1 just above the plasmon, is looked for only where the plasmon lies under 5 eV.", "Between 0.5 and 5 eV, a small sphere of it in water absorbs with its most prominent peak at 2.12 eV, where its cross-section for each volume is 17 μm² per μm³ and ε is 1.0 + 11i. By 5 eV that cross-section has risen further, to 64. The sphere's plasmon needs ε₁ near −3.5 and a small ε₂."]}, "run_times": {"this_property": ["r²SCAN single point with independent-particle optics (4 atoms, 9×9×9 k-mesh, 61 bands, k·p interpolation between the k-points): 22 s on 4 vCPUs (Intel Xeon)."]}}